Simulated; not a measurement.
{"formula": "YGaAl2", "space_group": "Cmcm", "property": "Bader charges", "method": {"name": "r²SCAN, with Bader's analysis of the density", "program": "our DFT code", "known_error": "In our tests on over 100 crystals, our DFT code's and VASP's mean charges of an element differed by 0.01 e in the median, and by about 0.3 e at most, in perchlorates, where our DFT code's match a calculation with all the electrons."}, "notes": ["A Bader charge is not an oxidation state: in a salt it's usually smaller, and in an alloy it also counts how the atoms share the space.", "Our own script averages the atoms' charges, and gives any maximum of the density on a bond between two like atoms of a non-metal or metalloid to those atoms.", "Electrons between the atoms, as in an electride, count as an atom's unless the density has a maximum there."], "caution": "The crystal's structure or ground state is in some doubt; see the notes after the results.", "values": {"mean_charges_e": {"Y": 1.51, "Ga": -1.49, "Al": -0.01}, "mean_basin_volumes_Å3": {"Y": 16.6, "Ga": 26.2, "Al": 19.7}}, "structure": {"cell": {"a": 5.754, "b": 9.95, "c": 5.734}, "sites": [["Y", "4c", 0, 0.2503, 0.25], ["Ga", "4c", 0, 0.667, 0.25], ["Al", "8e", 0.2358, 0, 0]], "relaxed_in": "r²SCAN", "starting_structure": "a calculated one from the Alexandria database"}, "ground_state": {"method": "r²SCAN", "program": "our DFT code", "energy_above_hull_meV_per_atom": 129, "magnetic_order": "none"}, "notes_on_the_results": {"notes": ["The remaining notes are on the crystal's structure and ground state.", "Another structure of this formula, one from Alexandria in space group P4/mmm, lies 67 meV per atom below the crystal."]}, "run_times": {"this_property": ["Our DFT code, r²SCAN single point with Bader charges (8 atoms, 576 k-points): 30 s on 4 vCPUs (Intel Xeon)."]}}